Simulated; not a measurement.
{"formula": "ScGaAl", "space_group": "P-6m2", "property": "optical response and colour of a metal", "method": {"name": "r²SCAN", "program": "dft", "known_error": "In our tests on 21 metals, its reflectance near 633 nm missed the measured one by 4 percentage points in the median, but by 19 to 28 in copper, TiN and AuAl₂, and in an earlier test by 38 in VN."}, "notes": ["The spectrum is that of independent particles, without local fields or spin–orbit coupling. The free electrons' damping isn't calculated, but taken as 0.1 eV. The transitions between bands are smeared by 0.1 eV, and their lifetimes, which would smooth peaks and dips, are left out.", "A reflectance is a flat surface's at normal incidence, and the colour is that of its mirror reflection in daylight. They and ε are means over polarisations. The film is free-standing and has that mean ε, and the sunlight is AM1.5G. The sphere is far smaller than the wavelength, and a value for a range is a mean over photon energy. The dip is the lowest clear local minimum from 390 to 750 nm, and its place is only rough.", "The lowest plasmon is taken as the first energy at which ε₁ rises through zero with an ε₂ under 2, or under 5 if that zero is sharp. The strongest peak of energy loss can lie far higher. Over 8 eV ε₁ often grazes zero, so the plasmon can be many eV wide, and another zero could have counted. Its energy hasn't been tested against measurement."], "values": {"unscreened_plasma_energy_of_free_electrons_eV": 4.7, "least_unscreened_plasma_energy_over_polarisations_eV": 3.93, "polarisation_of_plasmon_and_onset": "along c", "lowest_plasmon_eV": 15.07, "interband_onset_eV": null, "reflectance_percent": {"450 nm": 54, "550 nm": 49, "633 nm": 55, "650 nm": 56}, "permittivity_at_633_nm": {"ε1": 0.59, "ε2": 22}, "dip_in_reflectance": {"wavelength_nm": 510, "reflectance_percent": 46}, "interband_ε2": {"0.5 eV": 15, "0.75 eV": 21, "1 eV": 29, "1.25 eV": 30, "1.5 eV": 27, "2 eV": 20, "3 eV": 19, "5 eV": 8.6}, "colour_CIELAB": {"L*": 76, "a*": 6, "b*": -2, "C*": 7}, "sunlight_absorbed_by_an_opaque_piece_percent": 44, "daylight_through_a_10_nm_film_percent": 24, "width_of_hyperbolic_range_eV": 0.0, "absorption_of_a_small_sphere_in_water_um2_per_um3": {"400 to 700 nm": 12, "700 to 1350 nm": 4.6}, "mean_interband_ε2_from_800_to_2500_nm": 25}, "structure": {"cell": {"a": 4.347, "c": 3.25}, "sites": [["Sc", "1a", 0, 0, 0], ["Ga", "1d", "1/3", "2/3", 0.5], ["Al", "1f", "2/3", "1/3", 0.5]], "relaxed_in": "r²SCAN", "starting_structure": "a calculated one from the Alexandria database"}, "ground_state": {"method": "r²SCAN", "program": "dft", "energy_above_hull_meV_per_atom": 15, "magnetic_order": "none"}, "notes_on_the_results": {"notes": ["The free electrons' plasma energy is 4.70 eV (3.9 across c and 5.9 along c). The plasmon is given for light polarised along c, where the crystal conducts best. That polarisation's ε₁ first rises through zero at 2.20 eV, but with an ε₂ of 13 that is too damped to count as a plasmon. The lowest zero that is sharp, or has little loss, is the plasmon at 15.07 eV.", "Up to 8 eV, the mean ε₂ of the transitions between bands has local peaks of 30 at 1.2 eV and 23 at 2.8 eV. For light polarised along c, the ε₂ of the transitions between bands is already over 1 at 0.3 eV, the lowest energy that is looked at, so no onset is given. A clear window, in which it stays under 1 just above the plasmon, is looked for only where the plasmon lies under 5 eV.", "At 633 nm, by axis, ε is 3.0 + 24i across c and −4.3 + 16i along c.", "Between 0.5 and 5 eV, a small sphere of it in water absorbs with its most prominent peak at 2.34 eV, where its cross-section for each volume is 13 μm² per μm³ and ε is 2.7 + 13i for the polarisation that absorbs most. By 5 eV that cross-section has risen further, to 58. The sphere's plasmon needs ε₁ near −3.5 and a small ε₂.", "From 0.62 eV to 2.19 eV, ε₁ is negative for one polarisation and positive for another, and that is the widest of several such stretches. But to count as hyperbolic it has to be larger in size than ε₂ in both, and no such range is 0.05 eV wide. Within that stretch it comes nearest at 0.87 eV, where ε is 13 + 31i across c and −11 + 24i along c.", "The remaining notes are on the crystal's structure and ground state.", "Another structure of this formula, one from Alexandria in space group Pnma, lies 11 meV per atom below the crystal."]}, "run_times": {"this_property": ["r²SCAN single point with independent-particle optics (3 atoms, 1,300 k-points, 37 bands, k·p interpolation between the k-points): 23 s on 4 vCPUs (AMD EPYC)."]}}